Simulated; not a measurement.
{"title": "The residual resistivity of Ta (bcc) with Sb on sites of Ta, 3.0 for each 100 of all its sites", "composition, at.%": {"Ta": 97.0, "Sb": 3.0}, "the perfect crystal": "Ta (bcc), Im-3m (229)", "series": ["The residual resistivity of Ta (bcc) with Sb on sites of Ta", "The residual resistivity of Ta (bcc) with defects, about 3 for each 100 of all the crystal's sites", "The residual resistivity of metals with Sb on sites of the host, about 3 for each 100 of all the crystal's sites"], "method": "The Kubo–Greenwood formula, summed by our own script on the levels and velocities of plane-wave PAW DFT in VASP 6.6.1, in r²SCAN, PBEsol and LDA, all on structures that PBEsol relaxed at 400 eV on 2×2×2 k-points. Each method has one self-consistent run on each cell, on 8 other inequivalent k-points, at 400 eV, with a Gaussian smearing of 0.1 eV and the PBE PAW datasets Sb and Ta. The runs have no spin, and no moments were tried. A periodic cell conducts perfectly by itself, so each one's conductivity, as a mean over directions, was summed with an added scattering rate η of 0.1 to 0.5 eV (a Lorentzian's half width), and fitted to 1/(ρ + aη) + cη. The result is the cells' mean ρ, and the extrapolation is our own. The atoms are at rest, so it leaves out phonons, as well as grain boundaries, surfaces, spin–orbit coupling and localisation beyond the cell.", "structures found by": "Three supercells of different shapes each had 200 Ta sites. In each, 6 random Ta atoms were replaced by Sb. Each cell was shaken and relaxed on the learned potential PET-MAD, and PBEsol then relaxed its atoms and its cell. The disorder is frozen in, and wasn't annealed. We didn't calculate whether the crystal would hold so much, or would hold it in this form, so a real film may instead have other defects, clusters or a second phase.", "our tests": "We compared about 680 of our results with about 3 defects for each 100 sites, in PBEsol, with the dilute limit by another method and program, which they needn't match exactly. In hosts with ample carriers, about 530 defects with no spin gave a median of 0.99 times that limit, with four fifths between 0.78 and 1.22 times, and all between 0.3 and 2.5. Another 70 weak scatterers, whose limit is under 5 µΩ·cm, gave 0.8 to 2.3 times, and 34 that were run with spin 0.2 to 1.9. In semimetals and other hosts with few carriers, 46 gave 0.1 to 3.3 times. That leaves out the cases that we call unresolved and ten whose guests lay in another place, and no larger amount was compared. The functionals share these errors, so their spread is no bound on them.", "lab check": "This method narrowly passed its lab check on crystals. r²SCAN (or PBEsol, for three with moments) was off by a factor of 1.32 on average, where our limit for passing is 1.35, against the measured residual resistivities of 21 crystals with 2 to 26% of vacancies or solutes. It gave 0.6 to 1.3 times the measured value, but 3.5 times for one nitride whose perfect crystal is unstable. It put in the right order all ten pairs that differ only in amount, and whose measured values differ by over 20%. None had interstitials or exchanged atoms, and none was of NiAl, TiN, Ru, Mo, Rh or Ir.", "results": {"r²SCAN": {"the residual resistivity, in µΩ·cm": 20.7, "the same from each cell alone, µΩ·cm": [21.4, 22.4, 18.4], "the same from η of 0.2 to 0.6 eV, µΩ·cm": 21.3, "the same for the perfect crystal, which should give zero, µΩ·cm": 0.0, "states at the Fermi level, per eV and atom": 1.1, "the perfect crystal's states there": 1.2}, "PBEsol": {"the residual resistivity, in µΩ·cm": 20.1, "the same from each cell alone, µΩ·cm": [21.4, 21.3, 17.7], "the same from η of 0.2 to 0.6 eV, µΩ·cm": 20.6, "the same for the perfect crystal, which should give zero, µΩ·cm": 0.0, "states at the Fermi level, per eV and atom": 1.2, "the perfect crystal's states there": 1.3}, "LDA": {"the residual resistivity, in µΩ·cm": 20.0, "the same from each cell alone, µΩ·cm": [21.6, 21.0, 17.4], "the same from η of 0.2 to 0.6 eV, µΩ·cm": 20.5, "the same for the perfect crystal, which should give zero, µΩ·cm": 0.0, "states at the Fermi level, per eV and atom": 1.2, "the perfect crystal's states there": 1.3}}, "the methods' range, as % of their mean": 3, "the resistivity over the number of defects for each 100 of all the sites, µΩ·cm": {"r²SCAN": 6.9, "PBEsol": 6.7, "LDA": 6.7}, "each element's rough share of the states at the Fermi level within the atoms' spheres, in r²SCAN, %": {"Ta": 100, "Sb": 0}, "the relaxed cells, in PBEsol": {"density, g/cm³": 16.9, "the perfect crystal's density, g/cm³": 17.1, "swelling over the perfect crystal with as many sites, % by volume (unsure by 0.5 points or more)": 0.6, "the largest principal strain of any cell against the perfect crystal, at equal volumes, % (unsure by up to 2 points)": 0.3, "rms move of the atoms from their sites, Å": 0.05, "shortest and typical distance from an atom of the first element to the nearest of the second, Å": {"Sb–Sb": [3.23, 4.79], "Sb–Ta": [2.8, 2.87], "Ta–Ta": [2.72, 2.81]}}, "the first cell": {"vectors, Å": [[-3.279, -6.552, -13.111], [3.263, -13.116, 6.565], [-14.766, -1.657, 4.929]], "atoms, Å": [["Sb", -8.21, -11.47, -4.91], ["Sb", -9.85, -16.41, 0.04], ["Sb", -4.93, -11.47, 1.64], ["Sb", -13.14, -6.58, 3.26], ["Sb", -9.97, -3.41, 3.41], ["Sb", -8.1, -1.54, 1.55], ["Ta", -9.87, -19.63, -3.25], ["Ta", -8.2, -18.03, -4.9], ["Ta", -6.58, -16.39, -6.55], ["Ta", -6.51, -19.65, -3.23], ["Ta", -4.91, -18.02, -4.91], ["Ta", -3.27, -16.39, -6.54], ["Ta", -1.65, -14.76, -8.18], ["Ta", -1.64, -18.04, -4.91], ["Ta", -14.78, -14.78, -4.89], ["Ta", -13.12, -13.15, -6.51], ["Ta", -14.77, -18.05, -1.62], ["Ta", -13.15, -16.41, -3.26], ["Ta", -11.49, -14.78, -4.89], ["Ta", -9.87, -13.18, -6.57], ["Ta", -8.21, -11.48, -8.18], ["Ta", -6.57, -9.84, -9.82], ["Ta", -4.93, -8.19, -11.45], ["Ta", -13.16, -19.68, 0.04], ["Ta", -11.55, -18.08, -1.65], ["Ta", -9.84, -16.4, -3.28], ["Ta", -8.21, -14.76, -4.9], ["Ta", -6.53, -13.16, -6.59], ["Ta", -4.93, -11.48, -8.19], ["Ta", -3.29, -9.84, -9.82], ["Ta", -8.17, -18.09, -1.67], ["Ta", -6.57, -16.4, -3.28], ["Ta", -4.93, -14.77, -4.91], ["Ta", -3.3, -13.11, -6.54], ["Ta", -1.64, -11.47, -8.16], ["Ta", -4.92, -18.01, -1.61], ["Ta", -3.29, -16.39, -3.27], ["Ta", -1.66, -14.74, -4.9], ["Ta", -0.01, -16.39, -3.27], ["Ta", -16.43, -9.85, -6.51], ["Ta", -14.8, -8.15, -8.14], ["Ta", -14.78, -11.49, -4.89], ["Ta", -13.12, -9.85, -6.51], ["Ta", -11.49, -8.17, -8.18], ["Ta", -14.77, -14.77, -1.61], ["Ta", -13.15, -13.12, -3.27], ["Ta", -11.5, -11.48, -4.91], ["Ta", -9.9, -9.8, -6.61], ["Ta", -8.21, -8.2, -8.19], ["Ta", -6.56, -6.56, -9.83], ["Ta", -13.14, -16.41, 0.02], ["Ta", -11.54, -14.75, -1.65], ["Ta", -9.9, -13.16, -3.22], ["Ta", -6.52, -9.79, -6.59], ["Ta", -4.91, -8.18, -8.2], ["Ta", -3.29, -6.56, -9.82], ["Ta", -11.54, -18.1, 1.71], ["Ta", -8.19, -14.74, -1.68], ["Ta", -6.51, -13.14, -3.24], ["Ta", -4.92, -11.48, -4.91], ["Ta", -3.3, -9.84, -6.53], ["Ta", -16.41, -9.85, -3.25], ["Ta", -8.17, -18.09, 1.71], ["Ta", -6.57, -16.4, 0.02], ["Ta", -4.92, -14.78, -1.62], ["Ta", -3.3, -13.11, -3.26], ["Ta", -1.63, -11.48, -4.91], ["Ta", -3.29, -16.39, 0.02], ["Ta", -1.64, -14.77, -1.65], ["Ta", -0.01, -13.11, -3.27], ["Ta", -0.02, -16.39, 0.02], ["Ta", -14.77, -8.2, -4.91], ["Ta", -13.13, -6.57, -6.55], ["Ta", -14.77, -11.49, -1.63], ["Ta", -13.12, -9.85, -3.26], ["Ta", -11.5, -8.2, -4.92], ["Ta", -9.83, -6.56, -6.54], ["Ta", -13.14, -13.12, 0.01], ["Ta", -11.49, -11.49, -1.62], ["Ta", -9.91, -9.8, -3.23], ["Ta", -8.2, -8.2, -4.91], ["Ta", -6.57, -6.57, -6.55], ["Ta", -4.93, -4.92, -8.18], ["Ta", -13.14, -16.41, 3.3], ["Ta", -11.54, -14.72, 1.7], ["Ta", -9.85, -13.11, 0.01], ["Ta", -8.22, -11.49, -1.62], ["Ta", -6.52, -9.81, -3.22], ["Ta", -4.92, -8.19, -4.91], ["Ta", -3.28, -6.55, -6.55], ["Ta", -9.86, -16.4, 3.29], ["Ta", -8.16, -14.72, 1.69], ["Ta", -6.62, -13.15, -0.04], ["Ta", -4.92, -11.48, -1.63], ["Ta", -3.3, -9.85, -3.27], ["Ta", -1.67, -8.22, -4.93], ["Ta", -6.57, -16.39, 3.29], ["Ta", -4.94, -14.77, 1.64], ["Ta", -3.25, -13.15, -0.03], ["Ta", -1.65, -11.48, -1.64], ["Ta", -14.77, -11.49, 1.66], ["Ta", -1.65, -14.76, 1.65], ["Ta", -0.01, -13.11, 0.01], ["Ta", 1.61, -14.73, 1.63], ["Ta", -16.42, -6.59, -3.25], ["Ta", -14.76, -8.21, -1.62], ["Ta", -13.13, -6.57, -3.28], ["Ta", -13.13, -9.86, 0.01], ["Ta", -11.51, -8.19, -1.6], ["Ta", -9.82, -6.59, -3.26], ["Ta", -8.21, -4.92, -4.92], ["Ta", -13.15, -13.12, 3.31], ["Ta", -11.51, -11.49, 1.65], ["Ta", -9.83, -9.86, -0.01], ["Ta", -8.22, -8.18, -1.64], ["Ta", -6.57, -6.56, -3.28], ["Ta", -4.92, -4.91, -4.91], ["Ta", -11.49, -14.77, 4.91], ["Ta", -9.85, -13.12, 3.29], ["Ta", -8.22, -11.48, 1.65], ["Ta", -6.62, -9.79, -0.04], ["Ta", -4.92, -8.18, -1.61], ["Ta", -3.29, -6.55, -3.27], ["Ta", -1.64, -4.91, -4.92], ["Ta", -9.85, -16.39, 6.57], ["Ta", -8.23, -14.78, 4.94], ["Ta", -6.6, -13.14, 3.35], ["Ta", -3.25, -9.8, -0.04], ["Ta", -1.63, -8.19, -1.65], ["Ta", -4.92, -14.76, 4.92], ["Ta", -3.26, -13.16, 3.33], ["Ta", -1.64, -11.48, 1.64], ["Ta", 0.0, -9.83, 0.0], ["Ta", -1.63, -14.78, 4.93], ["Ta", -0.01, -13.12, 3.28], ["Ta", -13.11, -13.14, 6.58], ["Ta", -14.76, -4.93, -1.63], ["Ta", -14.83, -8.26, 1.6], ["Ta", -13.15, -6.59, -0.01], ["Ta", -11.5, -4.93, -1.65], ["Ta", -13.14, -9.86, 3.29], ["Ta", -11.44, -8.25, 1.6], ["Ta", -9.84, -6.55, 0.0], ["Ta", -8.2, -4.92, -1.63], ["Ta", -6.56, -3.28, -3.27], ["Ta", -11.5, -11.49, 4.93], ["Ta", -9.85, -9.86, 3.29], ["Ta", -8.22, -8.19, 1.66], ["Ta", -6.56, -6.57, 0.01], ["Ta", -4.92, -4.94, -1.66], ["Ta", -3.27, -3.28, -3.28], ["Ta", -11.49, -14.79, 8.22], ["Ta", -9.87, -13.11, 6.56], ["Ta", -8.24, -11.47, 4.92], ["Ta", -6.63, -9.79, 3.33], ["Ta", -4.94, -8.19, 1.64], ["Ta", -3.29, -6.56, 0.01], ["Ta", -1.65, -4.92, -1.63], ["Ta", -8.25, -14.76, 8.2], ["Ta", -6.63, -13.08, 6.52], ["Ta", -4.93, -11.47, 4.92], ["Ta", -3.25, -9.79, 3.32], ["Ta", -1.67, -8.21, 1.66], ["Ta", -0.06, -6.61, 0.05], ["Ta", -3.21, -13.03, 6.47], ["Ta", -1.62, -11.45, 4.9], ["Ta", -0.01, -9.84, 3.29], ["Ta", 0.0, -13.12, 6.56], ["Ta", 1.64, -11.49, 4.93], ["Ta", -14.81, -4.88, 1.6], ["Ta", -11.48, -4.91, 1.51], ["Ta", -9.83, -3.28, -0.05], ["Ta", -13.13, -9.86, 6.58], ["Ta", -11.46, -8.25, 4.97], ["Ta", -9.89, -6.56, 3.3], ["Ta", -8.2, -4.97, 1.64], ["Ta", -6.52, -3.35, -0.03], ["Ta", -11.5, -11.5, 8.22], ["Ta", -9.84, -9.87, 6.6], ["Ta", -8.25, -8.2, 4.93], ["Ta", -6.56, -6.56, 3.29], ["Ta", -4.93, -4.91, 1.64], ["Ta", -3.28, -3.28, 0.0], ["Ta", -1.65, -1.64, -1.65], ["Ta", -9.87, -13.15, 9.84], ["Ta", -8.22, -11.5, 8.21], ["Ta", -6.58, -9.85, 6.55], ["Ta", -4.94, -8.21, 4.92], ["Ta", -3.3, -6.56, 3.29], ["Ta", -1.65, -4.92, 1.65], ["Ta", -0.04, -3.25, 0.05], ["Ta", -1.61, -8.2, 4.93], ["Ta", -0.01, -6.56, 3.28], ["Ta", -13.12, -3.32, 3.3], ["Ta", -13.17, -6.61, 6.63], ["Ta", -11.56, -5.0, 5.1], ["Ta", -8.16, -4.98, 4.96], ["Ta", -6.52, -3.31, 3.31], ["Ta", -4.9, -1.64, 1.63], ["Ta", -14.76, -1.68, 4.93]]}, "run_times": ["relaxations with the learned potential PET-MAD, and not DFT, 4 runs (200 atoms): 25 to 104 s each on 4 vCPUs (AMD EPYC).", "PBEsol relaxation, in VASP, 8 runs (200 atoms): 259 to 2,541 s each on 32 vCPUs (AMD EPYC, Intel Xeon).", "r²SCAN single point with optical matrix elements, in VASP, 6 runs (200 atoms): 3,623 to 3,991 s each on 32 vCPUs (AMD EPYC, Intel Xeon).", "PBEsol single point with optical matrix elements, in VASP, 6 runs (200 atoms): 925 to 13,373 s each on 32 vCPUs (AMD EPYC, Intel Xeon).", "LDA single point with optical matrix elements, in VASP, 6 runs (200 atoms): 1,363 to 4,684 s each on 32 vCPUs (AMD EPYC, Intel Xeon)."]}